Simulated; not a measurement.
{"title": "Selective deposition: MoCl₅ [molybdenum pentachloride] on a layer of the inhibitor Si(nPr)Cl₃ [trichloro(propyl)silane] on bare TiN(100)", "layer": {"each_molecule_binds_by": "Si(nPr)Cl₃ → SiC₃H₇Cl₂* + Cl*", "molecules_in_the_full_cell": 3, "molecules_per_nm2": 1.7, "note": "The layer is taken as given here, whether or not it would form and last at a process's temperature."}, "notation": "A star marks what is bound to the surface, and an inhibitor's group is written as its formula in square brackets.", "series": [{"series": "Selective deposition: MoCl₅ [molybdenum pentachloride] on a layer of Si(nPr)Cl₃ [trichloro(propyl)silane] on each surface", "what_changes": "the surface"}, {"series": "Selective deposition: each precursor on a layer of Si(nPr)Cl₃ [trichloro(propyl)silane] on bare TiN(100)", "what_changes": "the precursor"}, {"series": "Selective deposition: MoCl₅ [molybdenum pentachloride] on a layer of each inhibitor on bare TiN(100)", "what_changes": "the inhibitor"}], "method": {"slab": "The slab was cut from the bulk crystal, with 4 atomic layers. The lowest 2 are held at the bulk's places. Its pattern was then repeated in a wider cell. Learned potentials proposed the layer's packing. For this record DFT relaxed all but the 80 held atoms of the slab's 202 (Ti₈₀Si₃C₉H₂₁N₈₀Cl₉), in a periodic cell of 13.36 by 13.36 Å at 90° (1.78 nm²) that is 27.5 Å high. Those atoms and that height are the full layer's.", "dft": "Plane-wave PAW DFT, with a cutoff of 510 eV (around which the plane waves fade out), a 2×2 mesh of k-points shifted from Γ by 0.5 and 0.5 of a step, Gaussian smearing of 0.2 eV and a dipole correction. Each gas is one molecule in a box, at the same cutoff. Structures were converged on r²SCAN+rVV10's own forces, to 0.05 eV/Å, or at worst 0.1, unless a doubt says otherwise, by our optimiser, in which a learned potential only chooses the next point. Each energy is then a single point with a search for lower electronic states, magnetic ones included. The values in optB88-vdW and rev-vdW-DF2 are such single points on r²SCAN+rVV10's structures, and not those methods' own minima or saddles.", "search": "The structures were proposed by the potential PET-MAD (PET-MAD-S 1.6, learned from r²SCAN without spin), with D3(BJ) added. For binding, the whole precursor was dropped on the layer from up to 28 starts, and the lowest were briefly annealed with the layer. A reaction's own start counts as bound too, unless the potential's way in to it has a hump that would hinder it. A lower start behind such a hump is noted, or listed as a reaction if it binds by over 1.8 eV. Each search's energies count from the lowest, in DFT, of a few forms of the layer alone, among them any lower one that it had itself made. These reactions were searched, unless a note says otherwise: the sort that is fastest on the clean face and up to two others, at the roomiest places that the layer leaves, and the likeliest of a few sorts of attack on the inhibitor. For each, the precursor was lowered into the layer from up to 28 starts, held with its bonds half made, and annealed. The lowest structures were climbed to saddles, or scanned along those bonds. Where the top was low, the precursor was also drawn back out by stages, to look for a higher point on its way in. DFT then converged the best path's top and its products, but didn't follow the path between them. A saddle has a negative curvature in DFT along the reacting bonds, and may have soft unstable motions besides. Where none was reached, the top is a structure that springs held, without the springs' energy, which can lie above or below the true saddle. Where the way in has a top too, the values are for the one whose free energy at 500 K is estimated to be higher, and each rate takes whichever is higher by its own method and temperature. A second learned potential also annealed some of the best structures, and its structure is used where DFT found that clearly lower. A lower pose or path, or another reaction altogether, may exist.", "states": "All of these are r²SCAN+rVV10's, unless a key names another method. An atom's number is its place in the cell, and a bonded neighbour is any atom within about 1.3 times the sum of the covalent radii, which at a saddle can be a mere contact. Energies count from the surface before the step, with any arriving gas far away. Atoms' moments are Hirshfeld's. The dipole is the whole cell's, and is positive where its positive end is on top. The room above a site is the mean distance to the inhibitors' nearest heavy atom from points 1.5, 3 and 4.5 Å above it, each counted up to 6 Å. Positions are those of the precursor and the atoms that hold it, with the vacuum along +z.", "rates": "Rates are by transition-state theory, from each named method's energies on r²SCAN+rVV10's structures, with a value for each temperature. The spread is the range of the methods' logarithms. rev-vdW-DF2 and optB88-vdW are close kin, so their agreement shows little. Gases are ideal, with their translation, rigid rotation, symmetry number and spin. Vibrations from the clean face are r²SCAN+rVV10's harmonic ones for the same sort of state without the inhibitor, so they leave out any entropy that crowding takes. Estimated vibrations come from a rule of ours, which turns a gas's rigid motions into soft vibrations and is fitted to calculated ones, so their prefactors are only typical ones. On 919 calculated states, most of them outside that fit, it misses the free energy's thermal part by 12% on average (about 13-fold in a rate at 280 °C), and by far more with bulky ligands, so it's shifted to match a like calculated state where there is one. Every site is taken to cover 0.2 nm², to match the calculated one, to ignore its neighbours and to trap each molecule that strikes it while it's empty. Desorption follows from that by detailed balance. “At once” marks a constant over kT/h, about 10¹³ s⁻¹, where this theory fails and no spread is given. A reaction's rate is how fast an unreacted site is converted for good, if that were its only reaction. A product can fall back until its by-product leaves, or until a further step uses it up, which is assumed to take a second. Only the time that a site spends unreacted is counted, so a rate can exceed that step's. The rate includes the wait for a molecule, so it can't exceed the collisions, and methods that all reach that limit may still differ on the barrier. Tunnelling, other conformers and a weakly bound molecule's free gliding are left out, so the spread isn't the whole error. These are single steps on an ideal face, and not rates of growth."}, "known_errors": ["This method's transition states missed our check against measurements: r²SCAN+rVV10 put 18 of 19, mostly of small molecules on silicon and metals, lower against the gas than experiments do, and was off by 0.38 eV on average (76% of their mean size, or 3.7 decades in a rate at 250 °C), and rev-vdW-DF2 by 0.30 eV (59%). A second check judged r²SCAN+rVV10's mean errors by pass marks that we fixed beforehand. Its measurements are mostly of small molecules, and its desorptions mostly of weakly bound ones, near 200 K. The 55 free-energy barriers to desorption from metals were 22% off, mostly too high, which passes, but is no better than guessing one value for all (rev-vdW-DF2 was 30% off, mostly too low, and misses). Without Au and Ag r²SCAN+rVV10's error is 32%, which would miss. The 31 on bare oxides and graphite were 18% off, which passes (rev-vdW-DF2 was 29% off, and misses). The 20 prefactors of desorption were 1.5 decades off, mostly too high, which only just passes, but is no better than guessing one value for all. The 16 free-energy barriers to a first reaction on metals were 26% off, mostly too low, which misses (rev-vdW-DF2 was 26% off, mostly too low, and misses). The 14 free-energy barriers to a layer's decomposition on metals were 51% off, mostly too high, which misses, and is no better than guessing one value for all (rev-vdW-DF2 was 50% off, and misses). The worst was four times too high, in a perfect layer that left its fragments no free site, and 3 more layers gave no value. The 10 chances that a precursor reacts at a collision were 4.2 decades off, too high in 8, which misses, and is no better than guessing one value for all (rev-vdW-DF2 was 4.0 decades off, too high in 8, and misses). About half of those references are our estimates from the dose that saturates a face, whereas the calculation is for its best site. The 12 chances that H₂ or CH₄ reacts at a collision with a metal were 1.6 decades off, too high in 12, which passes (rev-vdW-DF2 was 1.0 decades off, too high in 10, and passes). The 43 full layers' densities were 27% off, which misses. On metals the outcome was right for 42 of 43 molecules that react on heating, and 18 of 27 that leave whole, which misses. Another 5 of its slowest cases hadn't ended. No rate was checked for a precursor of Mo, Ru or Hf, on a native oxide, or for any precursor on a layer.", "The layer is one packing in a small periodic cell, on an ideal slab, and a missing molecule repeats in every cell. A real layer has a range of gaps, and boundaries and dirt, and can spread aside to make room. A co-reactant can also change it, as by hydrolysing a silane's remaining ligands. So these numbers don't say whether a real film grows. No barrier in a layer has been checked against a measurement.", "Forty cases on layers were searched again, from another seed and with twice the effort. In r²SCAN+rVV10, 76 bound states moved by 0.06 eV on average (5% of the binding), and three were lower by 0.2 to 0.9 eV. 126 reactions' tops moved by 0.15 eV (13% of their mean distance from the gas's level): 12 were lower by 0.2 to 1.3 eV, and 14 higher by 0.2 to 1.0. So the fastest rate at 250 °C moved over a hundredfold on 17 of 75 faces. Both searches share their potentials and their rules for sites, and can miss the same path.", "Outside the rates, energies are electronic ones, extrapolated to no smearing, with no zero-point, thermal or entropy terms and no spin–orbit coupling. They hold for this slab and coverage, and the slab's size wasn't varied for this case.", "These are calculated steps on ideal slabs, and no forecast of whether or where a film grows, even where the methods agree. A rule that we built on such steps called 22 of 50 published cases of selective deposition rightly (44%), where always saying “no selectivity” gets 25."], "on_the_full_layer": {"the_layer_alone": {"room_above_the_roomiest_site_Å": 3.1, "work_function_eV": 4.23, "dipole_e_Å": -1.71}, "binding": {"value": {"quantity": "adsorption energy of the whole precursor, which is negative where it binds", "eV": {"r²SCAN+rVV10": -3.35, "optB88-vdW": -3.01, "rev-vdW-DF2": -2.69}, "agreement": "The slab's 3 methods with dispersion agree on the sign, and span 0.66 eV, or 20% of r²SCAN+rVV10's value."}, "held_by": "bonding of its Cl to the face's Ti and bonding of its Mo to an inhibitor's Cl", "shortest_distances_Å": {"its Mo to an inhibitor's Cl": 2.5, "its Cl to the face's Ti": 2.41}, "height_of_its_Mo_above_the_undisturbed_layer's_highest_heavy_atom_Å": -0.7, "bader_charge_of_the_bound_molecule_e": -1.0}, "reactions": [{"sort": "scission of its Mo–Cl bond", "equation": "MoCl₅ → MoCl₄* + Cl*", "outcome": "Its products didn't keep their bonds as DFT relaxed them."}, {"sort": "an attack at the Cl that anchors the inhibitor, with a ligand going to the face's Ti", "equation": "[C₃H₇Cl₂Si]* + MoCl₅ → Cl* + [C₃H₇Cl₂Si]MoCl₄*"}], "note_on_the_rates": "The bound precursor hardly leaves at these temperatures, so its metal is taken up however slowly it then reacts.", "rates": {"celsius": [250, 400, 550], "gas_pressure_Pa": 10, "log10_collisions_with_a_site_per_second": [4.1, 4.1, 4.0], "the_whole_molecule": {"vibrations": "estimated", "entropy_of_adsorption_J_per_mol_K_at_400_C_and_1_bar": -218, "desorption": {"log10_prefactor_per_second_at_400_C": 19.3, "arrhenius_activation_energy_eV_at_400_C": {"r²SCAN+rVV10": 3.27, "rev-vdW-DF2": 2.61, "optB88-vdW": 2.92}, "log10_rate_constant_per_second": {"r²SCAN+rVV10": [-12.2, -5.2, -0.7], "rev-vdW-DF2": [-5.9, -0.3, 3.3], "optB88-vdW": [-8.9, -2.6, 1.4], "spread": [6.3, 4.9, 4.0]}}, "log10_share_of_sites_taken_if_it_did_not_react": {"r²SCAN+rVV10": [0.0, 0.0, 0.0], "rev-vdW-DF2": [0.0, 0.0, -0.1], "optB88-vdW": [0.0, 0.0, 0.0], "spread": [0.0, 0.0, 0.1]}}, "reactions": [{"equation": "[C₃H₇Cl₂Si]* + MoCl₅ → Cl* + [C₃H₇Cl₂Si]MoCl₄*, where the inhibitor's group is in square brackets", "note": "A constrained structure stands in for its transition state, so its rate is rough. By r²SCAN+rVV10 at 250 °C its product mostly falls back, so its rate rests on the assumed further step, and would be higher if that is quicker.", "vibrations": "estimated", "log10_rate_of_first_reaching_its_product_per_site_per_second": {"r²SCAN+rVV10": [4.1, 4.1, 4.0], "rev-vdW-DF2": [4.1, 4.1, 4.0], "optB88-vdW": [4.1, 4.1, 4.0], "spread": [0.0, 0.0, 0.0]}, "log10_rate_per_site_per_second": {"r²SCAN+rVV10": [-3.7, -2.9, -2.4], "rev-vdW-DF2": [-3.7, -2.9, -2.4], "optB88-vdW": [-3.3, -2.5, -2.1], "spread": [0.4, 0.4, 0.3]}}]}}, "on_the_layer_with_one_molecule_missing": {"doubts": ["Some of these results are doubtful; see the notes after them."], "the_layer_alone": {"room_above_the_roomiest_site_Å": 4.8, "work_function_eV": 4.09, "dipole_e_Å": -1.56}, "binding": {"doubts": ["Some of these results are doubtful; see the notes after them."], "value": {"quantity": "adsorption energy of the whole precursor, which is negative where it binds", "eV": {"r²SCAN+rVV10": -5.77, "optB88-vdW": -5.29, "rev-vdW-DF2": -5.04}, "agreement": "The slab's 3 methods with dispersion agree on the sign, and span 0.73 eV, or 13% of r²SCAN+rVV10's value."}, "held_by": "bonding of its Cl to the face's Ti and bonding of its Mo to the face's N", "shortest_distances_Å": {"its Cl to the face's Ti": 2.4}, "height_of_its_Mo_above_the_undisturbed_layer's_highest_heavy_atom_Å": -3.4, "bader_charge_of_the_bound_molecule_e": -1.33, "notes": ["optB88-vdW's values are less sure, since the program warned of the bound precursor and the layer alone (density in vacuum).", "rev-vdW-DF2's values are less sure, since the program warned of the bound precursor and the layer alone (density in vacuum)."], "notes_on_the_results": {"doubts": ["The program warned of the electronic state or energy of the bound precursor (density in vacuum)."]}}, "reactions": [{"sort": "scission of its Mo–Cl bond", "equation": "MoCl₅ → MoCl₄* + Cl*", "outcome": "DFT converged a saddle. On the way in between the inhibitors, the potential found no hump that lay above both its own top of the reaction and a level 1.1 eV under the gas.", "doubts": ["Some of these results are doubtful; see the notes after them."], "values": [{"quantity": "energy of the saddle, from the layer and the gas apart", "eV": {"r²SCAN+rVV10": -4.79, "optB88-vdW": -4.38, "rev-vdW-DF2": -4.11}, "agreement": "The slab's 3 methods with dispersion agree on the sign, and span 0.68 eV, or 14% of r²SCAN+rVV10's value."}, {"quantity": "barrier, from the bound precursor to the saddle", "eV": {"r²SCAN+rVV10": 0.98, "optB88-vdW": 0.91, "rev-vdW-DF2": 0.92}, "agreement": "The slab's 3 methods with dispersion span 0.07 eV, or 7% of r²SCAN+rVV10's value."}, {"quantity": "that top less the same reaction's on the clean face, each from its own reactants apart, in its own cell and at its own best site, which needn't be the same one", "eV": {"r²SCAN+rVV10": 0.84, "optB88-vdW": 0.69, "rev-vdW-DF2": 0.71}, "agreement": "The slab's 3 methods with dispersion agree on the sign, and span 0.15 eV, or 18% of r²SCAN+rVV10's value."}, {"quantity": "reaction energy with all the products on the surface, from the layer and the gas apart", "eV": {"r²SCAN+rVV10": -5.71, "optB88-vdW": -5.25, "rev-vdW-DF2": -5.01}, "agreement": "The slab's 3 methods with dispersion agree on the sign, and span 0.70 eV, or 12% of r²SCAN+rVV10's value."}], "notes": ["optB88-vdW's values are less sure, since the program warned of the reaction's top, the products on the surface and the layer alone (density in vacuum).", "rev-vdW-DF2's values are less sure, since the program warned of the reaction's top, the products on the surface and the layer alone (density in vacuum)."], "states": [{"state": "the reaction's top", "energy_eV": -4.79, "lengths_Å": {"Mo189–Cl193": 3.55, "Cl193–Ti124": 2.87}, "height_of_its_Mo_above_the_undisturbed_layer's_highest_heavy_atom_Å": -3.4, "bonded_neighbours_Å": {"Ti124": "N156 2.10, N157 2.13, N159 2.16, N104 2.17, N160 2.18, Cl193 2.87", "Mo189": "N160 2.20, Cl190 2.30, Cl192 2.41, Cl191 2.43, Cl194 2.43", "Cl193": "Ti121 2.41, Ti124 2.87"}, "bader_charges_e": {"Ti124": 1.8, "Mo189": 1.4, "Cl193": -0.64}, "moments_muB": {"cell": 0.8, "Ti124": -0.2, "Mo189": 1.24, "Cl193": 0.0}, "work_function_eV": 4.75, "dipole_e_Å": -2.24}, {"state": "the products on the surface", "energy_eV": -5.71, "lengths_Å": {"Mo189–Cl193": 5.36, "Cl193–Ti124": 4.13}, "height_of_its_Mo_above_the_undisturbed_layer's_highest_heavy_atom_Å": -3.6, "bonded_neighbours_Å": {"Ti124": "N156 2.05, N159 2.13, N104 2.13, N157 2.14, N160 2.20, Cl190 2.43", "Mo189": "N160 2.03, Cl190 2.39, Cl194 2.39, Cl191 2.40, Cl192 2.41", "Cl193": "Ti121 2.32"}, "bader_charges_e": {"Ti124": 1.9, "Mo189": 1.42, "Cl193": -0.63}, "moments_muB": {"cell": 0.9, "Ti124": -0.03, "Mo189": 1.07, "Cl193": 0.0}, "work_function_eV": 4.52, "dipole_e_Å": -2.0}], "positions_Å": {"the reaction's top": "N104 1.34 10.69 10.30; Ti121 0.00 13.37 12.41; Ti124 1.29 10.75 12.47; Ti125 4.01 12.06 12.43; Ti129 2.63 7.99 12.42; Ti130 5.40 9.32 12.38; N156 -0.72 11.31 12.24; N157 2.05 12.73 12.26; N159 0.64 8.69 12.29; N160 3.34 10.02 12.39; Mo189 3.09 10.12 14.57; Cl190 2.27 10.42 16.70; Cl191 5.32 9.19 14.81; Cl192 4.14 12.27 14.82; Cl193 0.39 12.43 14.60; Cl194 2.28 7.84 14.80"}, "notes_on_the_results": {"doubts": ["Its saddle wasn't followed down to the reactants and the products.", "The program warned of the electronic state or energy of the reaction's top (density in vacuum).", "The program warned of the electronic state or energy of the products on the surface (density in vacuum)."]}}], "not_searched": ["No further reaction was searched, since in the learned potential the precursor reacts freely with the face itself."], "note_on_the_rates": "The bound precursor hardly leaves at these temperatures, so its metal is taken up however slowly it then reacts.", "rates": {"celsius": [250, 400, 550], "gas_pressure_Pa": 10, "log10_collisions_with_a_site_per_second": [4.1, 4.1, 4.0], "the_whole_molecule": {"vibrations": "estimated", "entropy_of_adsorption_J_per_mol_K_at_400_C_and_1_bar": -218, "desorption": {"log10_prefactor_per_second_at_400_C": 19.3, "arrhenius_activation_energy_eV_at_400_C": {"r²SCAN+rVV10": 5.69, "rev-vdW-DF2": 4.95, "optB88-vdW": 5.2}, "log10_rate_constant_per_second": {"r²SCAN+rVV10": [-35.5, -23.3, -15.6], "rev-vdW-DF2": [-28.5, -17.8, -11.1], "optB88-vdW": [-30.9, -19.7, -12.6], "spread": [7.0, 5.5, 4.5]}}, "log10_share_of_sites_taken_if_it_did_not_react": {"r²SCAN+rVV10": [0.0, 0.0, 0.0], "rev-vdW-DF2": [0.0, 0.0, 0.0], "optB88-vdW": [0.0, 0.0, 0.0], "spread": [0.0, 0.0, 0.0]}}, "reactions": [{"equation": "MoCl₅ → MoCl₄* + Cl*", "note": "By r²SCAN+rVV10 at 250 °C its product mostly falls back, so its rate rests on the assumed further step, and would be higher if that is quicker.", "vibrations": "from the clean face and estimated", "over_its_transition_state_from_the_bound_molecule": {"log10_prefactor_per_second_at_400_C": 13.2, "arrhenius_activation_energy_eV_at_400_C": {"r²SCAN+rVV10": 1.04, "rev-vdW-DF2": 0.98, "optB88-vdW": 0.97}, "log10_rate_constant_per_second": {"r²SCAN+rVV10": [3.2, 5.4, 6.8], "rev-vdW-DF2": [3.8, 5.8, 7.2], "optB88-vdW": [3.9, 6.0, 7.3], "spread": [0.7, 0.6, 0.5]}}, "log10_reverse_rate_constant_per_second": {"r²SCAN+rVV10": [3.9, 5.8, 7.1], "rev-vdW-DF2": [4.0, 6.0, 7.2], "optB88-vdW": [4.3, 6.1, 7.3], "spread": [0.4, 0.3, 0.2]}, "log10_rate_of_first_reaching_its_product_per_site_per_second": {"r²SCAN+rVV10": [3.1, 4.1, 4.0], "rev-vdW-DF2": [3.6, 4.1, 4.0], "optB88-vdW": [3.7, 4.1, 4.0], "spread": [0.6, 0.0, 0.0]}, "log10_rate_per_site_per_second": {"r²SCAN+rVV10": [-0.7, -0.4, -0.2], "rev-vdW-DF2": [-0.3, -0.1, 0.0], "optB88-vdW": [-0.4, -0.2, 0.0], "spread": [0.4, 0.3, 0.2]}}]}, "notes_on_the_results": {"doubts": ["The program warned of the electronic state or energy of the layer alone (density in vacuum)."]}}, "run_times": ["annealing of the layer with the learned potential PET-MAD and D3(BJ), 2 runs (188 to 202 atoms): 522 to 1,047 s each on 16 vCPUs (AMD EPYC).", "search for the precursor's poses on the layer with the learned potential PET-MAD and D3(BJ), 2 runs (194 to 208 atoms): 450 to 768 s each on 16 vCPUs (AMD EPYC, Intel Xeon).", "search for the precursor's reaction in the layer with the learned potential PET-MAD and D3(BJ), 3 runs (194 to 208 atoms): 2,194 to 2,756 s each on 16 vCPUs (AMD EPYC, Intel Xeon).", "r²SCAN+rVV10 relaxation of a molecule in the DFT code, with the learned potential PET-MAD choosing the steps (6 atoms): 102 s on 8 vCPUs (AMD EPYC).", "r²SCAN+rVV10 single point of a molecule in the DFT code, with a search for lower electronic states (6 atoms): 49 s on 8 vCPUs (AMD EPYC).", "r²SCAN+rVV10 relaxation, with the learned potential PET-MAD choosing the steps, 6 runs (194 to 208 atoms): 473 to 1,476 s each on 32 vCPUs (AMD EPYC, Intel Xeon).", "anneals by molecular dynamics, and relaxations with a learned potential, and not DFT, 5 runs (194 to 208 atoms): 149 to 212 s each on one shared H100.", "r²SCAN+rVV10 single point, with a search for lower electronic states, 6 runs (194 to 208 atoms): 298 to 1,236 s each on 32 vCPUs (AMD EPYC, Intel Xeon).", "r²SCAN+rVV10 relaxation, with the learned potential PET-MAD choosing the steps, 4 runs (188 to 202 atoms): 96 to 1,397 s each on 16 vCPUs (AMD EPYC, Intel Xeon).", "r²SCAN+rVV10 single point, with a search for lower electronic states, 2 runs (188 to 202 atoms): 2,109 to 3,162 s each on 16 vCPUs (Intel Xeon).", "r²SCAN+rVV10 held relaxation, with the learned potential PET-MAD choosing the steps (208 atoms): 885 s on 32 vCPUs (AMD EPYC).", "rev-vdW-DF2 single point, with a search for lower electronic states, 2 runs (188 to 202 atoms): 327 to 328 s each on 16 vCPUs (AMD EPYC).", "optB88-vdW single point, with a search for lower electronic states, 2 runs (188 to 202 atoms): 477 to 551 s each on 16 vCPUs (AMD EPYC, Intel Xeon).", "rev-vdW-DF2 single point of a molecule in the DFT code, with a search for lower electronic states (6 atoms): 35 s on 8 vCPUs (AMD EPYC).", "optB88-vdW single point of a molecule in the DFT code, with a search for lower electronic states (6 atoms): 52 s on 8 vCPUs (AMD EPYC).", "rev-vdW-DF2 single point, with a search for lower electronic states, 6 runs (194 to 208 atoms): 178 to 944 s each on 32 vCPUs (AMD EPYC, Intel Xeon).", "optB88-vdW single point, with a search for lower electronic states, 6 runs (194 to 208 atoms): 223 to 1,027 s each on 32 vCPUs (AMD EPYC, Intel Xeon).", "r²SCAN+rVV10 search for a saddle in the DFT code, with the learned potential PET-MAD choosing the steps, 2 runs (194 atoms): 630 to 823 s each on 32 vCPUs (AMD EPYC)."]}